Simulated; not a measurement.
{"formula": "Mg4PtSn3", "space_group": "P4/mmm", "property": "optical response and colour of a metal", "method": {"name": "r²SCAN", "program": "dft", "known_error": "In our tests on 21 metals, its reflectance near 633 nm missed the measured one by 4 percentage points in the median, but by 19 to 28 in copper, TiN and AuAl₂, and in an earlier test by 38 in VN."}, "notes": ["The spectrum is that of independent particles, without local fields or spin–orbit coupling. The free electrons' damping isn't calculated, but taken as 0.1 eV. The transitions between bands are smeared by 0.1 eV, and their lifetimes, which would smooth peaks and dips, are left out.", "A reflectance is a flat surface's at normal incidence, and the colour is that of its mirror reflection in daylight. They and ε are means over polarisations. The film is free-standing and has that mean ε, and the sunlight is AM1.5G. The sphere is far smaller than the wavelength, and a value for a range is a mean over photon energy. The dip is the lowest clear local minimum from 390 to 750 nm, and its place is only rough.", "The lowest plasmon is taken as the first energy at which ε₁ rises through zero with an ε₂ under 2, or under 5 if that zero is sharp. The strongest peak of energy loss can lie far higher. Over 8 eV ε₁ often grazes zero, so the plasmon can be many eV wide, and another zero could have counted. Its energy hasn't been tested against measurement.", "The remaining notes are on the crystal's structure and ground state.", "r²SCAN puts grey tin, the reference for Sn, about 0.1 eV per atom too far below white tin, the metal (against the real difference in Mehl et al., arXiv:2010.07168). So a metal's formation energy can be about 0.1 eV too high for each Sn atom, as our fit to measured intermetallics also finds, with a wide scatter. That changes its energy above the hull only where elemental Sn is a competing phase."], "values": {"unscreened_plasma_energy_of_free_electrons_eV": 8.0, "least_unscreened_plasma_energy_over_polarisations_eV": 5.3, "polarisation_of_plasmon_and_onset": "across c", "lowest_plasmon_eV": 12.98, "interband_onset_eV": null, "reflectance_percent": {"450 nm": 72, "550 nm": 80, "633 nm": 84, "650 nm": 85}, "permittivity_at_633_nm": {"ε1": -25, "ε2": 14}, "dip_in_reflectance": {"wavelength_nm": 410, "reflectance_percent": 58}, "interband_ε2": {"0.5 eV": 78, "0.75 eV": 61, "1 eV": 27, "1.25 eV": 29, "1.5 eV": 29, "2 eV": 13, "3 eV": 9.0, "5 eV": 3.0}, "plasmonic_quality_−ε1/ε2_at_633_nm": 1.7, "colour_CIELAB": {"L*": 91, "a*": 0, "b*": 6, "C*": 6}, "sunlight_absorbed_by_an_opaque_piece_percent": 18, "daylight_through_a_10_nm_film_percent": 24, "width_of_hyperbolic_range_eV": 0.0, "absorption_of_a_small_sphere_in_water_um2_per_um3": {"400 to 700 nm": 14, "700 to 1350 nm": 1.4}, "mean_interband_ε2_from_800_to_2500_nm": 40}, "structure": {"cell": {"a": 3.205, "c": 16.626}, "sites": [["Mg", "2g", 0, 0, 0.0922], ["Mg", "2g", 0, 0, 0.3654], ["Pt", "1c", 0.5, 0.5, 0], ["Sn", "1d", 0.5, 0.5, 0.5], ["Sn", "2h", 0.5, 0.5, 0.2328]], "relaxed_in": "r²SCAN", "starting_structure": "a calculated one from the Alexandria database"}, "ground_state": {"method": "r²SCAN", "program": "dft", "energy_above_hull_meV_per_atom": 137, "magnetic_order": "none"}, "notes_on_the_results": {"notes": ["The free electrons' plasma energy is 8.00 eV (9.0 across c and 5.3 along c). The plasmon is given for light polarised across c, where the crystal conducts best. With the transitions between bands, the lowest plasmon lies at 12.98 eV, where that polarisation's ε₁ rises through zero and ε₂, with the free electrons' part, is 0.42.", "Up to 8 eV, the mean ε₂ of the transitions between bands has a local peak of 13 at 3.2 eV. For light polarised across c, the ε₂ of the transitions between bands is already over 1 at 0.3 eV, the lowest energy that is looked at, so no onset is given. A clear window, in which it stays under 1 just above the plasmon, is looked for only where the plasmon lies under 5 eV.", "At 633 nm, depending on the polarisation, it reflects 86% across c and 81% along c, a contrast of 5 points.", "Between 0.5 and 5 eV, a small sphere of it in water absorbs with its most prominent peak at 2.92 eV, where its cross-section for each volume is 31 μm² per μm³ and ε is −3.3 + 7.8i for the polarisation that absorbs most. By 5 eV that cross-section has risen further, to 103. The sphere's plasmon needs ε₁ near −3.5 and a small ε₂.", "From 1.03 eV to 1.39 eV, ε₁ is negative for one polarisation and positive for another, and that is the widest of several such stretches. But to count as hyperbolic it has to be larger in size than ε₂ in both, and no such range is 0.05 eV wide. Within that stretch it comes nearest at 1.16 eV, where ε is −83 + 24i across c and 24 + 38i along c."]}, "run_times": {"this_property": ["r²SCAN single point with independent-particle optics (8 atoms, 392 k-points, 107 bands, k·p interpolation between the k-points): 1.8 min on 4 vCPUs (AMD EPYC)."]}}